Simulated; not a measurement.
{"formula": "CuAu2GeTe4", "space_group": "I-4", "property": "electric field gradients and quadrupole couplings", "method": {"name": "r²SCAN+rVV10", "program": "dft", "known_error": "These runs use's own PAW data, which differ from the ground state's."}, "notes": ["The gradients are for atoms at rest. Vzz is the tensor's principal value of largest size. A coupling is the size of eQVzz/h, for the isotope's tabulated quadrupole moment Q (Stone, IAEA, INDC(NDS)-0833, 2021). A site's number counts its element's sites in the structure's order.", "Spin–orbit coupling is left out, which can move the gradients at and beside Au and Te. In our tests it moved some heavy elements' by next to nothing, and Bi's in Bi₂Se₃ by over half."], "caution": "Some of these results are doubtful; see the notes after them.", "values": {"sites": {"Cu": {"Vzz_1e21_V_per_m2": -0.88, "asymmetry": 0.0, "isotope": "63Cu", "quadrupole_coupling_size_MHz": 4.67, "highest_NQR_line_MHz": 2.34}, "Au1": {"Vzz_1e21_V_per_m2": 0.37, "asymmetry": 0.0, "Vzz_axis": "along c", "isotope": "197Au", "quadrupole_coupling_size_MHz": 4.9, "highest_NQR_line_MHz": 2.45}, "Au2": {"Vzz_1e21_V_per_m2": 5.6, "asymmetry": 0.0, "Vzz_axis": "along c", "isotope": "197Au", "quadrupole_coupling_size_MHz": 74.0, "highest_NQR_line_MHz": 37.0}, "Ge": {"Vzz_1e21_V_per_m2": 0.0}, "Te": {"Vzz_1e21_V_per_m2": 36.5, "asymmetry": 0.31}}}, "structure": {"cell": {"a": 6.138, "c": 12.005}, "sites": [["Cu", "2a", 0, 0, 0], ["Au", "2b", 0, 0, 0.5], ["Au", "2c", 0, 0.5, 0.25], ["Ge", "2d", 0, 0.5, 0.75], ["Te", "8g", 0.235, 0.2429, 0.8794]], "relaxed_in": "r²SCAN+rVV10", "starting_structure": "a calculated one from the Alexandria database"}, "ground_state": {"method": "r²SCAN+rVV10", "program": "dft", "energy_above_hull_meV_per_atom": 55, "magnetic_order": "none"}, "notes_on_the_results": {"notes": ["By Löwdin's projections in the DFT code, Au1's d orbitals hold 9.74 electrons, and dxy + dx²−y² − (dxz + dyz)/2 − dz² is −0.03, with z along the axis of Vzz; Au2's d orbitals hold 9.74 electrons, and dxy + dx²−y² − (dxz + dyz)/2 − dz² is +0.01, with z along the axis of Vzz. These counts move charge from anions to cations, so they compare only between sites with like neighbours, and to about 0.03 electron. A positive imbalance makes Vzz more positive, but uneven p orbitals, which aren't counted, often outweigh it.", "At Ge, Vzz is under 0.005 in size, and is counted as zero.", "The gradient at Au1 and Au2 is less sure than the known error says. Those of linear gold(I) were 11 to 38% too small, and those of square-planar gold(III) up to 1.9 mm/s off, most of all where the measured one is near zero.", "At Cu and Te, a coarser mesh of k-points may change the gradient by up to a quarter, or by 0.04 × 10²¹ V/m² where it is small."]}, "run_times": {"this_property": ["r²SCAN+rVV10 single point with electric field gradients (8 atoms, 2,000 k-points): 5.6 min on 4 vCPUs (Intel Xeon).", "r²SCAN+rVV10 single point with electric field gradients on a coarser k-mesh as a check (8 atoms, 864 k-points): 88 s on 4 vCPUs (Intel Xeon).", "r²SCAN+rVV10 single point (8 atoms, 432 k-points): 23 s on 16 vCPUs (AMD EPYC).", "Together these used 34 vCPU-minutes."]}}